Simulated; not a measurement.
{"subject": "A step of wet etching: the Ga–N bond of [Ga(OH)₃–NH₂]⁻, attacked in water by H₃O⁺ (hydrolysis), with 3 further water molecules", "context": "The cluster is a free molecule that stands for one site of GaN in an alkali, with no lattice to hold it. A metal starts with at most four neighbours here, fewer than it has in many solids, and so may react far more easily than its film. Its levels include its uptake of water, which is taken to be fast, so they aren't like for like with a nonmetal's. It can take up only the case's own few waters, which it shares with any second metal, so it may still have too few. The etchant is met in acid baths. Clusters and etchants are crossed systematically, so this needn't be a workable etch, and one step's rate isn't a film's etch rate.", "cluster_smiles": "[OH][Ga-:1]([OH])([OH])[NH2:2]", "etchant_smiles": "[OH3+:3]", "numbered_atoms": "1 is the centre, 2 leaves it, and 3 or an atom like it attacks. Protons on N, O, S and halogens are free to move, so the names are of the starting forms.", "total_charge": 0, "method": {"search": "A learned potential (OrbMol-v2), with a correction for the solvent that we fitted to DFT, searched at random for the complexes, intermediates and saddles, with protons passing directly or by way of the other molecules. It kept only paths on which the named etchant breaks the named bond, though a water may bind the centre too, and which leave the cluster's other bonds whole. So an attack by another of the molecules, on another bond or on a capping group may be faster. Most of that search ran on a quicker network that we taught to copy the potential, which then refined the lowest. A second search tried more of the waters on each metal, and other ways of sharing them and their protons, at the minima and saddles of the likelier paths, and a third did so again at those that then seemed to decide the barrier. DFT converged those that seemed clearly lower, and ωB97M-V chose among them. B3LYP-D4 binds each of a metal's ligands about 10 kJ/mol more weakly than ωB97M-V. That, and its liking for H₃O⁺, were then allowed for in choosing those forms, the paths and the side wells. All structures are closed shells, so no path by way of radicals, or of the solid's own electrons and holes, was searched.", "structures_and_vibrations": "B3LYP-D4 in PySCF, in a C-PCM continuum of water with SMD's radii (but at least 2 Å for metals), then converged the lowest candidates, followed each saddle downhill to both its ends by relaxations in short steps, and gave the vibrations, by differences of its forces. Its basis is def2-SVP on H to F, and def2-TZVP on heavier atoms without the main groups' f functions, with diffuse functions on N, chalcogens and halogens. Every structure, vibration and energy here is from DFT or beyond. ", "energies": "Final energies are single points by PySCF, in the def2-TZVPD basis with density fitting, in SMD's continuum of water at 25 °C, with SMD18's radii for Br and I and at least 2 Å for each metal. Elements past Kr have def2's scalar-relativistic core potentials, and there is no other relativity, no spin–orbit coupling and no counterpoise correction. The second continuum is C-PCM, with 1.2 times the van der Waals radii (1.32 Å for H, and at least 2.4 Å for metals) and no surface tensions. The values in a vacuum are on the same structures. There most ions with two or more negative charges don't bind their last electrons, which only the basis holds in. CCSD(T) is a composite estimate of its basis limit in a vacuum, with ωB97M-V's solvation energy added: Hartree–Fock in quadruple zeta, MP2's correlation extrapolated from triple and quadruple zeta (both by PySCF), and Psi4's DLPNO-CCSD(T) less its local MP2 in triple zeta, with its normal cut-offs, but for a tight one on pairs and looser ones on triples. The bases are jun-cc-pV(n+d)Z for H, B to F and Al to Cl, cc-pwCVnZ for the d block, and aug-cc-pwCVnZ less its highest diffuse shell for the heavier p block, with core potentials from Cu on. The d block's outer cores and the heavier p block's d shells are correlated, and other cores are frozen. On 14 small reactions of ours, the local approximation was 0.014 eV (0.6% of their mean size) from canonical CCSD(T) on average, and at most 0.04 eV (3%), and bound every complex a little too weakly.", "charges_and_bond_orders": "Charges, Wiberg's bond orders (both in intrinsic atomic orbitals) and frontier levels are ωB97M-V's in SMD. Atoms are numbered by their lines in that point's own structure, and angles are in degrees.", "free_energies": "A free energy adds to each method's energy the zero-point and thermal terms of a rigid rotor and harmonic oscillator, with Grimme's free-rotor entropy for soft modes, at 1 mol/L. Each state is the lowest arrangement that was found for it, with no symmetry number or entropy of conformers, so values are for one bond. Changes of conformer and of hydrogen bonds, the moves of protons away from an intermediate's centre or within the reactants' and products' complexes, and a metal's uptake of water are all taken to be fast.", "barriers_and_rates": "The barrier is the largest rise in free energy along the path, from the separate reactants, their complex, or any intermediate that is reached before that rise's top. B3LYP-D4, with estimated thermal terms, judges which minima off the path are so reached. But where such a minimum seemed deep enough to raise the barrier, and its way in lay within about 30 kJ/mol of that top, ωB97M-V at 25 °C settles it for all methods. Every method's barrier is along the path that is lowest by ωB97M-V, which needn't be its own lowest. Rates are Eyring's, with no tunnelling or recrossing. The continuum is that of pure water at 25 °C at every temperature, which is a rough stand-in for a hot or concentrated bath, and its own entropy is counted in the energy. Bringing molecules together costs a gas's entropy here, so a barrier from the separate reactants probably grows too fast with temperature, by roughly 15 kJ/mol in 100 K, and these rates give no reliable activation energy."}, "known_errors": "These calculations missed their check against measurements, in every method. On 31 measured rates of molecules in water, ωB97M-V's barriers are 13 kJ/mol (17%) off on average, which is over a hundredfold in rate. It orders 49 of 53 clearly different pairs of molecules' rates rightly, but its differences are about as far off as the measured ones are large. Against 19 etch rates of Si, Ge and their compounds, each taken as one site's barrier, it's 27 kJ/mol (30%) off, and orders only 16 of 21 clear pairs rightly, so it doesn't predict selectivities. Its 22 activation energies are 30 kJ/mol (51%) too low on average. No molecule tested an oxidation, fluoride's attack on Si, or any bond of Si or Ge but Si–O, and nothing tested HfO₂, ZrO₂, a low-k film or any III–V compound but AlN. For metals, ωB97M-V's barriers are 15 kJ/mol (29%) too low on average for eight exchanges on dissolved Al and Ga. Against nine etch rates of metals' oxides they are 44 (54%) too low, and order only 8 of 14 clear pairs rightly. Water's own path also runs in such a bath, so a barrier above water's doesn't mean that this etchant slows the step. In our own tests, three new searches in place of the one, with an earlier and less thorough way of following them up, moved 102 barriers by 4 kJ/mol (6%) on average, 13 of them by over 10, and by at most 26. Converging and vibrating the structures again in a triple-zeta basis on every atom moved 21 smaller cases' barriers by 1.2 kJ/mol (1.4%) on average, and by at most 4. The forces leave out the grid's response. Adding it, on a finer grid, moved 34 structures' free energies by 0.3 kJ/mol on average (0.4% of a typical barrier), and by at most 3.", "separate_reactants": {"about": "The zero of every level is the cluster alone at 1 mol/L, and the etchant together with its waters at 1 mol/L, each in the continuum. Its metal has taken up no more water there, so the other levels include any that it then binds.", "cluster": {"centre": "Ga2", "centre's_charge": 1.28, "centre's_neighbours": [{"atoms": "Ga2–N1", "group": "NH₂, which leaves", "length_ang": 1.895, "bond_order": 0.75, "charge": -1.07, "hydrogen_bonds_accepted": 0}, {"atoms": "Ga2–O3", "group": "OH", "length_ang": 1.881, "bond_order": 0.62, "charge": -0.98, "hydrogen_bonds_accepted": 0, "angle_from_the_leaving_atom": 112}, {"atoms": "Ga2–O4", "group": "OH", "length_ang": 1.887, "bond_order": 0.61, "charge": -0.98, "hydrogen_bonds_accepted": 0, "angle_from_the_leaving_atom": 119}, {"atoms": "Ga2–O5", "group": "OH", "length_ang": 1.885, "bond_order": 0.62, "charge": -0.98, "hydrogen_bonds_accepted": 0, "angle_from_the_leaving_atom": 106}], "highest_filled_eV": -9.081, "lowest_empty_eV": 0.634}, "etchant_with_its_waters": {"molecules": "H₃O⁺ + 3 H₂O", "highest_filled_eV": -12.24, "imaginary_modes_counted_as_real_per_cm": ["30i"]}}, "mechanism": "hydrolysis, in which the metal's uptake of water isn't counted as a step of its own", "lowest_path_found": [{"point": "the reactants' complex", "molecules": "GaH₆NO₃ + 4 H₂O", "free_energy_at_25_C_kJ_per_mol": {"ωB97M-V": -96.3, "PBE0-D3(BJ)": -101.9, "r²SCAN-D4": -101.4, "LC-ωPBE-D3(BJ)": -96.5, "ωB97M-V in C-PCM": -113.7}, "energy_without_thermal_terms_by_ωB97M-V_kJ_per_mol": -174.5, "centre": "Ga2", "centre's_charge": 1.38, "centre's_neighbours": [{"atoms": "Ga2–N5", "group": "NH₃, which leaves", "length_ang": 1.997, "bond_order": 0.47, "charge": -0.79, "hydrogen_bonds_accepted": 0}, {"atoms": "Ga2–O1", "group": "OH", "length_ang": 1.842, "bond_order": 0.71, "charge": -0.93, "hydrogen_bonds_accepted": 0, "angle_from_the_leaving_atom": 111}, {"atoms": "Ga2–O4", "group": "OH", "length_ang": 1.863, "bond_order": 0.62, "charge": -0.86, "hydrogen_bonds_accepted": 2, "angle_from_the_leaving_atom": 105}, {"atoms": "Ga2–O7", "group": "OH", "length_ang": 1.855, "bond_order": 0.65, "charge": -0.9, "hydrogen_bonds_accepted": 1, "angle_from_the_leaving_atom": 101}]}, {"point": "saddle 1", "what": "Between the two ends of its descents, Ga2–N5 breaks.", "unstable_mode_per_cm": "130i", "that_mode_mostly_changes": ["Ga2–N5"], "free_energy_at_25_C_kJ_per_mol": {"ωB97M-V": -57.4, "PBE0-D3(BJ)": -60.1, "r²SCAN-D4": -64.9, "LC-ωPBE-D3(BJ)": -53.3, "ωB97M-V in C-PCM": -79.4}, "energy_without_thermal_terms_by_ωB97M-V_kJ_per_mol": -128.6, "centre": "Ga2", "centre's_charge": 1.35, "centre's_neighbours": [{"atoms": "Ga2–N5", "group": "NH₃, which leaves", "length_ang": 3.018, "bond_order": 0.1, "charge": -0.84, "hydrogen_bonds_accepted": 1}, {"atoms": "Ga2–O1", "group": "OH", "length_ang": 1.853, "bond_order": 0.65, "charge": -0.89, "hydrogen_bonds_accepted": 1, "angle_from_the_leaving_atom": 86}, {"atoms": "Ga2–O3", "group": "OH", "length_ang": 1.838, "bond_order": 0.7, "charge": -0.94, "hydrogen_bonds_accepted": 0, "angle_from_the_leaving_atom": 84}, {"atoms": "Ga2–O4", "group": "OH", "length_ang": 1.849, "bond_order": 0.64, "charge": -0.9, "hydrogen_bonds_accepted": 1, "angle_from_the_leaving_atom": 70}, {"atoms": "Ga2–O6", "group": "OH₂", "length_ang": 1.98, "bond_order": 0.42, "charge": -0.71, "hydrogen_bonds_accepted": 0, "angle_from_the_leaving_atom": 168}]}, {"point": "the products' complex", "molecules": "GaH₄O₄⁻ + NH₄⁺ + 3 H₂O", "free_energy_at_25_C_kJ_per_mol": {"ωB97M-V": -91.4, "PBE0-D3(BJ)": -98.3, "r²SCAN-D4": -102.9, "LC-ωPBE-D3(BJ)": -91.7, "ωB97M-V in C-PCM": -112.0}, "energy_without_thermal_terms_by_ωB97M-V_kJ_per_mol": -174.9, "centre": "Ga2", "centre's_charge": 1.35, "centre's_neighbours": [{"atoms": "Ga2–N5", "group": "NH₄, which leaves", "length_ang": 3.828, "bond_order": 0, "charge": -0.62, "hydrogen_bonds_accepted": 0}, {"atoms": "Ga2–O1", "group": "OH", "length_ang": 1.867, "bond_order": 0.62, "charge": -0.91, "hydrogen_bonds_accepted": 1}, {"atoms": "Ga2–O3", "group": "OH", "length_ang": 1.855, "bond_order": 0.69, "charge": -0.94, "hydrogen_bonds_accepted": 0}, {"atoms": "Ga2–O4", "group": "OH", "length_ang": 1.865, "bond_order": 0.62, "charge": -0.91, "hydrogen_bonds_accepted": 1}, {"atoms": "Ga2–O9", "group": "OH", "length_ang": 1.885, "bond_order": 0.57, "charge": -0.86, "hydrogen_bonds_accepted": 2}]}], "barrier": {"at_25_C_kJ_per_mol": {"ωB97M-V": 38.9, "PBE0-D3(BJ)": 41.8, "r²SCAN-D4": 36.5, "LC-ωPBE-D3(BJ)": 43.2, "ωB97M-V in C-PCM": 34.3}, "range_over_the_methods_kJ_per_mol": 8.9, "that_range_as_percent_of_ωB97M-V's_barrier": 23, "by_ωB97M-V_it_runs": "from the reactants' complex to saddle 1", "its_parts_by_ωB97M-V_kJ_per_mol": {"energy_in_a_vacuum": 13.7, "the_continuum": 32.2, "zero_point_energy": -6.5, "thermal_enthalpy": -0.3, "minus_T_times_entropy": -0.2}, "the_same_rise_by_the_structures'_B3LYP-D4_kJ_per_mol": 46.4}, "rates": [{"celsius": 25, "barrier_by_ωB97M-V_kJ_per_mol": 38.9, "log10_of_the_rate_per_second_with_1_mol_per_L_of_etchant": {"ωB97M-V": 6.0, "PBE0-D3(BJ)": 5.5, "r²SCAN-D4": 6.4, "LC-ωPBE-D3(BJ)": 5.2, "ωB97M-V in C-PCM": 6.8}}, {"celsius": 80, "barrier_by_ωB97M-V_kJ_per_mol": 39.1, "log10_of_the_rate_per_second_with_1_mol_per_L_of_etchant": {"ωB97M-V": 7.1, "PBE0-D3(BJ)": 6.7, "r²SCAN-D4": 7.4, "LC-ωPBE-D3(BJ)": 6.5, "ωB97M-V in C-PCM": 7.8}}, {"celsius": 160, "barrier_by_ωB97M-V_kJ_per_mol": 39.4, "log10_of_the_rate_per_second_with_1_mol_per_L_of_etchant": {"ωB97M-V": 8.2, "PBE0-D3(BJ)": 7.9, "r²SCAN-D4": 8.5, "LC-ωPBE-D3(BJ)": 7.7, "ωB97M-V in C-PCM": 8.8}}], "net_reaction": {"about": "That bond's reaction with the neutral reagent, between separate molecules in the continuum with no explicit water, each at 1 mol/L but for water, which is pure. Against eight measured equilibria, ωB97M-V's net reactions are 28 kJ/mol (109%) too favourable for the four in which HF replaces a borate's OH, and 6 (47%) off on average for the rest.", "smiles": "O + [NH2][Ga-]([OH])([OH])[OH] >> N + [OH][Ga-]([OH])([OH])[OH]", "free_energy_at_25_C_kJ_per_mol": {"ωB97M-V": -49.8, "PBE0-D3(BJ)": -48.8, "r²SCAN-D4": -52.5, "LC-ωPBE-D3(BJ)": -49.7, "CCSD(T)": -48.1, "ωB97M-V in C-PCM": -51.3}, "energy_without_thermal_terms_by_ωB97M-V_kJ_per_mol": -41.8}, "starts_in_the_search": 10273, "series": ["[M(OH)₃–NH₂]⁻, in which what changes is the element M", "[Ga(OH)₃–NH₂]⁻ with each etchant"], "structures_ang": {"the separate cluster": ["N -1.449 0.869 -0.218", "Ga 0.121 -0.171 -0.019", "O 0.009 -1.823 -0.913", "O 1.743 0.442 -0.763", "O 0.337 -0.415 1.838", "H -1.610 1.182 -1.177", "H -1.454 1.707 0.367", "H -0.821 -2.273 -0.698", "H 1.946 1.335 -0.451", "H 1.178 -0.852 2.033"], "the reactants' complex": ["O -1.885 -1.703 2.314", "Ga -0.770 -0.701 1.242", "O 0.329 2.250 -1.035", "O -0.643 -1.532 -0.420", "N -1.547 1.102 0.878", "O 2.349 0.696 -0.138", "O 0.878 -0.240 1.958", "O -1.154 0.304 -2.453", "O 1.790 -1.611 -1.608", "H -1.866 -1.397 3.233", "H 0.613 3.155 -1.229", "H -1.165 -2.347 -0.464", "H -2.468 1.036 0.435", "H -1.662 1.644 1.740", "H 1.313 -0.993 2.385", "H 2.283 -0.087 -0.732", "H 1.142 1.756 -0.741", "H 1.889 0.385 0.684", "H -0.652 1.062 -2.089", "H -0.934 1.646 0.242", "H -1.032 -0.394 -1.769", "H 0.903 -1.666 -1.166", "H 2.290 -2.367 -1.266"], "saddle 1": ["O -0.353 -0.615 1.573", "Ga 0.815 -0.797 0.146", "O 1.985 -2.188 0.417", "O 0.219 -0.409 -1.560", "N -1.041 -2.977 -0.807", "O 1.921 0.825 0.402", "O -1.347 1.819 2.099", "O 0.426 2.891 0.316", "O -0.734 2.049 -2.009", "H -1.024 -1.312 1.598", "H 2.467 -2.410 -0.393", "H -0.396 -1.144 -1.743", "H -1.959 -3.020 -1.257", "H -1.184 -3.275 0.161", "H 1.369 1.701 0.395", "H -0.468 -3.701 -1.247", "H 2.458 0.826 1.212", "H -1.007 0.893 1.945", "H -1.161 2.007 3.031", "H -0.017 2.715 -0.553", "H -0.249 2.632 0.994", "H -0.325 2.373 -2.826", "H -0.396 1.116 -1.896"], "the products' complex": ["O 1.270 -0.216 1.898", "Ga 0.435 -1.496 0.826", "O 0.023 -3.093 1.674", "O 1.653 -1.641 -0.580", "N -1.386 1.869 0.708", "O 1.418 0.664 -2.012", "O 1.398 2.061 0.399", "O -1.332 0.141 -2.323", "O -1.218 -0.839 0.203", "H 0.762 -0.040 2.704", "H 0.809 -3.501 2.066", "H 1.456 -2.401 -1.147", "H -1.960 2.355 0.012", "H -1.702 2.129 1.647", "H 0.464 0.596 -2.240", "H 1.585 -0.193 -1.539", "H 1.451 1.667 -0.506", "H 1.444 1.267 0.993", "H -0.375 2.126 0.586", "H -1.449 -0.569 -2.971", "H -1.333 -0.309 -1.438", "H -1.959 -1.403 0.469", "H -1.455 0.825 0.572"]}, "run_times": ["search by a learned potential (OrbMol-v2) plus a model of solvation, 5 runs (13 to 23 atoms): 116 to 1,540 s each on 16 vCPUs (AMD EPYC, Intel Xeon).", "convergence of saddles, with the descents to their ends, by B3LYP-D4 in C-PCM water, in PySCF (23 atoms): 494 s on 8 vCPUs (AMD EPYC).", "relaxation of the lowest candidates by B3LYP-D4 in C-PCM water, in PySCF, 2 runs (23 atoms): 243 to 256 s each on 8 vCPUs (AMD EPYC).", "vibrations by B3LYP-D4 in C-PCM water, in PySCF, 3 runs (23 atoms): 510 to 599 s each on 16 vCPUs (AMD EPYC, Intel Xeon).", "def2-TZVPD single points in PySCF, in four functionals in SMD water, and in ωB97M-V also in C-PCM and a vacuum, 8 runs (3 to 23 atoms): 14 to 632 s each on 4 vCPUs (AMD EPYC, Intel Xeon).", "search by a learned potential (OrbMol-v2) plus a model of solvation, 4 runs (3 to 10 atoms): 10 to 221 s each on 4 vCPUs (AMD EPYC).", "relaxation of the lowest candidates by B3LYP-D4 in C-PCM water, in PySCF, 5 runs (3 to 13 atoms): 17 to 114 s each on 4 vCPUs (AMD EPYC, Intel Xeon).", "vibrations by B3LYP-D4 in C-PCM water, in PySCF, 5 runs (3 to 13 atoms): 7 to 149 s each on 4 vCPUs (AMD EPYC, Intel Xeon)."]}